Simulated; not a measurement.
{"formula": "Y3Ni2Zn", "space_group": "P4/mmm", "property": "optical response and colour of a metal", "method": {"name": "r²SCAN", "program": "dft", "known_error": "In our tests on 21 metals, its reflectance near 633 nm missed the measured one by 4 percentage points in the median, but by 19 to 28 in copper, TiN and AuAl₂, and in an earlier test by 38 in VN."}, "notes": ["The spectrum is that of independent particles, without local fields or spin–orbit coupling. The free electrons' damping isn't calculated, but taken as 0.1 eV. The transitions between bands are smeared by 0.1 eV, and their lifetimes, which would smooth peaks and dips, are left out.", "A reflectance is a flat surface's at normal incidence, and the colour is that of its mirror reflection in daylight. They and ε are means over polarisations. The film is free-standing and has that mean ε, and the sunlight is AM1.5G. The sphere is far smaller than the wavelength, and a value for a range is a mean over photon energy.", "The lowest plasmon is taken as the first energy at which ε₁ rises through zero with an ε₂ under 2, or under 5 if that zero is sharp. The strongest peak of energy loss can lie far higher. Over 8 eV ε₁ often grazes zero, so the plasmon can be many eV wide, and another zero could have counted. Its energy hasn't been tested against measurement."], "structure": {"cell": {"a": 3.432, "c": 10.305}, "sites": [["Y", "1a", 0, 0, 0], ["Y", "2g", 0, 0, 0.3196], ["Ni", "2h", 0.5, 0.5, 0.1627], ["Zn", "1d", 0.5, 0.5, 0.5]], "relaxed_in": "r²SCAN", "starting_structure": "a calculated one from the Alexandria database"}, "values": {"unscreened_plasma_energy_of_free_electrons_eV": 4.44, "least_unscreened_plasma_energy_over_polarisations_eV": 3.1, "polarisation_of_plasmon_and_onset": "across c", "lowest_plasmon_eV": 12.77, "interband_onset_eV": null, "reflectance_percent": {"450 nm": 39, "550 nm": 42, "633 nm": 43, "650 nm": 46}, "permittivity_at_633_nm": {"ε1": -1.4, "ε2": 8.7}, "interband_ε2": {"0.5 eV": 82, "0.75 eV": 37, "1 eV": 29, "1.25 eV": 18, "1.5 eV": 12, "2 eV": 8.7, "3 eV": 9.4, "5 eV": 9.5}, "plasmonic_quality_−ε1/ε2_at_633_nm": 0.16, "colour_CIELAB": {"L*": 71, "a*": 0, "b*": 3, "C*": 3}, "sunlight_absorbed_by_an_opaque_piece_percent": 42, "daylight_through_a_10_nm_film_percent": 41, "width_of_hyperbolic_range_eV": 0.0, "absorption_of_a_small_sphere_in_water_um2_per_um3": {"400 to 700 nm": 23, "700 to 1350 nm": 7.7}, "mean_interband_ε2_from_800_to_2500_nm": 31}, "ground_state": {"method": "r²SCAN", "program": "dft", "energy_above_hull_meV_per_atom": 42, "magnetic_order": "none"}, "notes_on_the_results": {"notes": ["The free electrons' plasma energy is 4.44 eV (5.0 across c and 3.1 along c). The plasmon is given for light polarised across c, where the crystal conducts best. That polarisation's ε₁ first rises through zero at 1.98 eV, but with an ε₂ of 8.0 that is too damped to count as a plasmon. The lowest zero that is sharp, or has little loss, is the plasmon at 12.77 eV.", "Up to 8 eV, the mean ε₂ of the transitions between bands has a local peak of 12 at 4.2 eV. For light polarised across c, the ε₂ of the transitions between bands is already over 1 at 0.3 eV, the lowest energy that is looked at, so no onset is given. A clear window, in which it stays under 1 just above the plasmon, is looked for only where the plasmon lies under 5 eV.", "At 633 nm, by axis, ε is −0.49 + 7.8i across c and −3.1 + 10i along c. Depending on the polarisation, it reflects 39% across c and 50% along c, a contrast of 11 points.", "Between 0.5 and 5 eV, a small sphere of it in water absorbs with its most prominent peak at 1.88 eV, where its cross-section for each volume is 24 μm² per μm³ and ε is −2.1 + 7.6i for the polarisation that absorbs most. By 5 eV that cross-section has risen further, to 56. The sphere's plasmon needs ε₁ near −3.5 and a small ε₂.", "From 1.99 eV to 2.52 eV, ε₁ is negative for one polarisation and positive for another, and that is the widest of several such stretches. But to count as hyperbolic it has to be larger in size than ε₂ in both, and no such range is 0.05 eV wide. Within that stretch it comes nearest at 2.12 eV, where ε is 1.5 + 9.5i across c and −2.2 + 10i along c."]}, "run_times": {"this_property": ["r²SCAN single point with independent-particle optics (6 atoms, 486 k-points, 105 bands, k·p interpolation between the k-points): 62 s on 4 vCPUs (AMD EPYC)."]}}